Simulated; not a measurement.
{"formula": "Ca2ScZrO6", "space_group": "P2_1/c", "property": "relaxed structure and formation energy", "method": {"name": "r²SCAN", "program": "dft", "known_error": "On oxides and halides in our tests, it missed measured formation enthalpies by 0.07 eV per atom and volumes by 1% on average. Its competing phases and elements may have used any of our builds. Put on one zero, their energies agreed within 0.13 meV per atom in nine of ten, but about one magnetic run in fifty ended in another state."}, "notes": ["A learned potential took the relaxation's first steps, and DFT finished it. No distortion of lower symmetry was looked for, except any that an order of spins or orbitals brings, so the crystal may be unstable against one.", "The hull is built from a list of measured and predicted phases of these elements, in the same method. Most of those were relaxed by a learned potential and then loosely by DFT, which in a few left the potential's cell as it was.", "In our tests the cohesive energies of 22 transition metals missed by 0.4 eV per atom on average, and a compound carries its elements' errors in proportion.", "The states at the Fermi level are averaged over about 0.1 eV.", "A label such as O1 counts that element's sites, in the structure's order.", "Our list of phases has no other structure of this formula, so none was compared.", "r²SCAN can give a metal moments that are too large, or that the real one lacks, and can choose the wrong order."], "caution": "Some of these results are doubtful; see the notes after them.", "structure": {"cell": {"a": 5.597, "b": 5.799, "c": 9.619, "beta": 125.04}, "sites": [["Ca", "4e", 0.2298, 0.0555, 0.7481], ["Sc", "2a", 0, 0, 0], ["Zr", "2d", 0.5, 0, 0.5], ["O", "4e", 0.1439, 0.2059, 0.4397], ["O", "4e", 0.2334, 0.7083, 0.4364], ["O", "4e", 0.3666, 0.0455, 0.2501]], "relaxed_in": "r²SCAN", "before_relaxation": {"source": "a calculated one from the Alexandria database", "space_group": "P2_1/c", "cell": {"a": 5.635, "b": 5.833, "c": 9.763, "beta": 124.82}, "sites": [["Ca", "4e", 0.2297, 0.0542, 0.7482], ["Sc", "2a", 0, 0, 0], ["Zr", "2d", 0.5, 0, 0.5], ["O", "4e", 0.143, 0.2054, 0.4404], ["O", "4e", 0.2343, 0.7067, 0.4372], ["O", "4e", 0.3645, 0.0444, 0.2498]]}}, "values": {"formation_energy_eV_per_atom": -3.298, "energy_above_hull_meV_per_atom": 117, "cohesive_energy_eV_per_atom": 6.39, "band_gap_eV": 0.0, "states_at_fermi_level_per_eV_per_atom": 0.69, "unenhanced_sommerfeld_coefficient_mJ_per_K2_per_mol_of_atoms": 1.63, "density_g_per_cm3": 4.06, "volume_Å3_per_atom": 12.78, "magnetic_order": "ferromagnetic", "kind_of_order_is_decided_in_this_method": true, "net_moment_μB_per_formula_unit": 1.0, "dimensions_of_bonding": 3, "is_polar": false, "nearest_neighbours_Å": {"Zr–O": 2.08, "Sc–O": 2.1, "Ca–O": 2.32}, "neighbours": {"Ca": "8 O at 2.32 to 2.92 Å [1 more O at 3.40 Å]", "Sc": "6 O (4 at 2.10 and 2 at 2.11 Å) [ScO₆ octahedron, angles 86 to 94°]", "Zr": "6 O (2 at 2.08 and 4 at 2.10 Å) [ZrO₆ octahedron]", "O1": "1 Zr at 2.10 Å, 1 Sc at 2.10 Å (Zr–O–Sc 147°) and 3 Ca (1 at 2.37, 1 at 2.56 and 1 at 2.86 Å)", "O2": "1 Zr at 2.10 Å, 1 Sc at 2.11 Å and 3 Ca (1 at 2.36, 1 at 2.54 and 1 at 2.92 Å)", "O3": "1 Zr at 2.08 Å, 1 Sc at 2.10 Å and 2 Ca at 2.32 and 2.43 Å"}, "shortest_distances_of_other_pairs_Å": {"Ca–Sc": 3.24, "Ca–Zr": 3.25, "Ca–Ca": 3.89, "Sc–Zr": 3.94}, "lowest_mixture_of_other_formulas": [{"formula": "CaSc2O4", "space_group": "Pnma", "share_of_atoms": 0.35, "formation_energy_eV_per_atom": -3.692, "structure_is_from": "the Materials Project"}, {"formula": "Ca2ZrO4", "space_group": "Pbam", "share_of_atoms": 0.35, "formation_energy_eV_per_atom": -3.494, "structure_is_by_analogy": true}, {"formula": "CaZrO3", "space_group": "Pnma", "share_of_atoms": 0.25, "formation_energy_eV_per_atom": -3.595, "structure_is_from": "the Materials Project"}, {"formula": "O2", "space_group": "C2/m", "share_of_atoms": 0.05, "formation_energy_eV_per_atom": -0.028, "structure_is_from": "the Materials Project"}], "energy_above_that_mixture_meV_per_atom": 117}, "notes_on_the_results": {"notes": ["Through its 8 O, Ca shares faces with 1 Sc and 1 Zr, edges with 4 Ca, 2 Sc and 2 Zr, and corners with 6 Ca, 1 Sc and 1 Zr. Through its 6 O, Sc shares faces with 2 Ca, edges with 4 Ca, and corners with 2 Ca and 6 Zr. Through its 6 O, Zr shares faces with 2 Ca, edges with 4 Ca, and corners with 2 Ca and 6 Sc.", "The formation energy is relative to fcc Ca, hcp Sc (ferromagnetic in r²SCAN, unlike the real metal; the moments lower that metal by about 40 meV per Sc atom), ω-Zr (lower in r²SCAN than its usual form) and O₂ molecules.", "The crystal's carriers and moments are those of holes in its anions' p bands. A functional without exact exchange spreads such holes too far, and so can a hybrid on the same symmetric structure. A real crystal would probably trap them, on single anions or in bonds between two, and not be a magnetic metal."]}, "run_times": {"relaxation_and_ground_state": ["The learned potential PET-MAD, first guess at the structure, which DFT may not use (20 atoms): 11 s on 4 vCPUs (Intel Xeon).", "r²SCAN single point, 2 runs (20 atoms): 16 s (96 k-points, light settings) and 17 s (36 k-points, spin-polarised) on 4 vCPUs (AMD EPYC).", "r²SCAN single point, 69 runs (spin-polarised): from 8 s (20 atoms, 96 k-points, light settings) to 75 s (40 atoms, 54 k-points, light settings) on 16 vCPUs (AMD EPYC), summing to 27 min.", "r²SCAN relaxation, 2 runs (20 atoms, spin-polarised): 33 s (150 k-points, 7 steps) and 77 s (350 k-points, 5 steps) on 16 vCPUs (AMD EPYC).", "r²SCAN single point with band energies, 2 runs (20 atoms, 350 k-points, spin-polarised): 33 s (bands at 5 k-points) and 50 s (bands at 226 k-points) on 16 vCPUs (AMD EPYC).", "Together these used 8.1 vCPU-hours."]}}